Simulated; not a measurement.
{"formula": "NiNbO4", "space_group": "I4_1md", "property": "Bader charges", "method": {"name": "r²SCAN+U (U = 2.4 eV on Ni), with Bader's analysis of the density", "program": "our DFT code", "known_error": "In our tests on over 100 crystals, our DFT code's and VASP's mean charges of an element differed by 0.01 e in the median, and by about 0.3 e at most, in perchlorates, where our DFT code's match a calculation with all the electrons."}, "notes": ["Sites are numbered by element in the order of the structure's list, and are given only where an element's atoms differ by 0.05 e or more.", "A Bader charge is not an oxidation state: in a salt it's usually smaller, and in an alloy it also counts how the atoms share the space.", "Our own script averages the atoms' charges, and gives any maximum of the density on a bond between two like atoms of a non-metal or metalloid to those atoms.", "The remaining notes are on the crystal's structure and ground state.", "In our tests on oxides, the gap in r²SCAN with a U missed measured ones by 0.5 eV on average, and was about as often too wide as too narrow.", "r²SCAN+U can choose the wrong magnetic order, or give one to a crystal that really has none."], "caution": "The crystal's structure or ground state is in some doubt; see the notes after the results.", "structure": {"cell": {"a": 6.622, "c": 5.869}, "sites": [["Ni", "4a", 0, 0, 0], ["Nb", "4a", 0, 0, 0.4952], ["O", "8b", 0, 0.1899, 0.2461], ["O", "8b", 0, 0.1967, 0.7572]], "relaxed_in": "r²SCAN+U (U = 2.4 eV on Ni)", "starting_structure": "a calculated one from the Alexandria database"}, "values": {"mean_charges_e": {"Ni": 1.52, "Nb": 2.9, "O": -1.1}, "charges_of_unlike_sites_e": {"O1": -1.05, "O2": -1.16}, "mean_basin_volumes_Å3": {"Ni": 7.6, "Nb": 8.9, "O": 12.0}}, "ground_state": {"method": "r²SCAN+U", "program": "our DFT code", "energy_above_hull_meV_per_atom": 110, "magnetic_order": "ferromagnetic"}, "notes_on_the_results": {"notes": ["The remaining notes are on the crystal's structure and ground state.", "Another structure of this formula, one built by analogy with a form of FeNbO₄, in space group C2/m, lies 5 meV per atom below the crystal."]}, "run_times": {"this_property": ["Our DFT code, r²SCAN+U single point with Bader charges (12 atoms, 384 k-points, spin-polarised): 55 s on 4 vCPUs (AMD EPYC)."]}}